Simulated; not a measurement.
{"formula": "TaCrSi", "space_group": "P-62m", "property": "orbital make-up of the electronic states", "method": {"name": "r²SCAN, with Löwdin's projections of the states", "program": "our DFT code", "known_error": "In our tests on 61 crystals, our DFT code and VASP agreed within 0.05 eV on a centre and 1 point on a share nine times in ten, but another choice of orbitals often changes a share by 10 to 60% of itself, and typically moves a centre by 0.1 eV, or by 0.3 for an early metal's d and 0.7 for a metal's p."}, "notes": ["Our DFT code projects the states on free atoms' orbitals, made orthogonal by Löwdin's method, and our own script averages over energy, so counts and shares are approximate.", "A shell's centre is the mean energy of the middle 80% of its filled states, over all its element's atoms, and its marks are the means around their 10% and 90% points. Its count includes its share of the bonds, so a formally empty shell has one too.", "Energies are from the Fermi level, and states are counted down to −17 eV. A shell may have gaps between its marks, so its centre is a mean and needn't be a level. Weight in a distant band can pull a mark far out, and the centre too.", "Densities of states are of both spins, and are converged to about 5%, except beside narrow peaks and in dips. Those at the Fermi level are averaged over about 0.1 eV, so beside a steep edge they take in its tail.", "The rest of the states lies in shells that aren't named, such as most elements' outer s, or in no orbital, as between the atoms. Most metals' empty p shells aren't projected on, so their neighbours' counts and shares take in part of that weight.", "These states are calculated without spin–orbit coupling, which would split Ta 5d.", "The remaining notes are on the crystal's structure and ground state.", "r²SCAN puts the magnetic metals Cr, Fe and Co too low in energy beside many of their compounds, so one that has been made can seem unstable, most of all where that element is among its competing phases."], "caution": "The crystal's structure or ground state is in some doubt; see the notes after the results.", "values": {"filled_shells": {"Ta 5d": {"electrons_per_atom": 4.1, "centre_eV": -2.91, "lower_mark_eV": -6.6, "upper_mark_eV": -1.0}, "Cr 3d": {"electrons_per_atom": 5.4, "centre_eV": -1.68, "lower_mark_eV": -4.4, "upper_mark_eV": -0.3}, "Si 3p": {"electrons_per_atom": 2.9, "centre_eV": -3.98, "lower_mark_eV": -6.3, "upper_mark_eV": -2.0}}, "states_at_the_fermi_level_per_eV_per_atom": 0.46, "mean_states_per_eV_per_atom_in_ranges_from_the_fermi_level": {"−1.5 to 0 eV": 0.73, "−0.3 to 0 eV": 0.66, "0 to 0.3 eV": 0.31, "0 to 1.5 eV": 0.63}, "shares_at_the_fermi_level_percent": {"Cr 3d": 77, "Ta 5d": 14, "Si 3p": 5, "the rest": 4}, "states_at_the_fermi_level_per_eV_per_atom_of_its_element": {"Ta 5d": 0.19, "Cr 3d": 1.05, "Si 3p": 0.069}}, "structure": {"cell": {"a": 6.607, "c": 3.27}, "sites": [["Ta", "3f", 0.4031, 0, 0], ["Cr", "3g", 0.7447, 0, 0.5], ["Si", "1a", 0, 0, 0], ["Si", "2d", "1/3", "2/3", 0.5]], "relaxed_in": "r²SCAN", "starting_structure": "a calculated one from the Open Quantum Materials Database"}, "ground_state": {"method": "r²SCAN", "program": "our DFT code", "energy_above_hull_meV_per_atom": 11, "magnetic_order": "none"}, "notes_on_the_results": {"notes": ["Within 1.5 eV of the Fermi level the density of states, per eV and atom and averaged over about 0.1 eV, is highest (1.57) at the upper end of that range. Within 1.5 eV of the Fermi level it is lowest (0.17) at +0.35 eV.", "The remaining notes are on the crystal's structure and ground state.", "The crystal lies 11 meV per atom above another structure of this formula, one from our own calculations in space group Pnma."]}, "run_times": {"this_property": ["Our DFT code, r²SCAN single point with density of states (9 atoms, 396 k-points, 2,880-point k-mesh for the density of states): 19 s on 16 vCPUs (AMD EPYC)."]}}